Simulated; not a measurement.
{"formula": "SrN2I2", "space_group": "C2/m", "property": "relaxed structure and formation energy", "method": {"name": "r²SCAN+rVV10", "program": "our DFT code", "known_error": "On layered crystals in our tests, it missed measured formation enthalpies by 0.08 eV per atom and volumes by 1.9% on average. Its competing phases and elements may have used any of our builds. Put on one zero, their energies agreed within 0.13 meV per atom in nine of ten, but about one magnetic run in fifty ended in another state."}, "notes": ["The values with spin–orbit coupling rest on a further run, with no atom moved. All the others leave it out. In our tests on six compounds, our DFT code and VASP differed by 0.01 eV per atom on average in the coupling's effect on the formation energy.", "The hull is built from a list of measured and predicted phases of these elements, in the same method. Most of those were relaxed by a learned potential and then loosely by DFT, which in a few left the potential's cell as it was.", "The formation energy is relative to fcc Sr (ferromagnetic in r²SCAN+rVV10, unlike the real metal; the moments lower that metal by about 8 meV per Sr atom), N₂ molecules and solid I₂.", "The gap in r²SCAN+rVV10 is typically 20 to 30% too narrow, by our tests.", "With spin–orbit coupling a gap in r²SCAN+rVV10 is usually too narrow, so it needn't be nearer the real one than the gap without."], "caution": "Some of these results are doubtful; see the notes after them.", "structure": {"cell": {"a": 8.139, "b": 4.738, "c": 9.782, "beta": 91.68}, "sites": [["Sr", "2a", 0, 0, 0], ["N", "4i", -0.0666, 0, 0.4903], ["I", "4i", 0.3408, 0, 0.1866]], "relaxed_in": "r²SCAN+rVV10", "before_relaxation": {"source": "a calculated one from the Alexandria database", "space_group": "C2/m", "cell": {"a": 8.418, "b": 4.858, "c": 10.931, "beta": 90.71}, "sites": [["Sr", "2a", 0, 0, 0], ["N", "4i", 0.0039, 0, 0.4492], ["I", "4i", 0.3359, 0, 0.1624]]}}, "values": {"formation_energy_eV_per_atom": -1.161, "energy_above_hull_meV_per_atom": 24, "cohesive_energy_eV_per_atom": 4.05, "band_gap_eV": 4.58, "gap_is_direct": false, "least_direct_gap_eV": 5.01, "density_g_per_cm3": 3.25, "volume_Å3_per_atom": 37.71, "magnetic_order": "none", "formation_energy_with_spin_orbit_eV_per_atom": -1.15, "band_gap_with_spin_orbit_eV": 4.26, "least_direct_gap_with_spin_orbit_eV": 4.75, "dimensions_of_bonding": 2, "is_polar": false, "nearest_neighbours_Å": {"N–N": 1.09, "Sr–I": 3.28}, "neighbours": {"Sr": "6 I at 3.28 Å [SrI₆ octahedron]", "N": "1 N at 1.09 Å", "I": "3 Sr at 3.28 Å"}, "lowest_mixture_of_other_formulas": [{"formula": "SrI2", "space_group": "Pnma", "share_of_atoms": 0.6, "formation_energy_eV_per_atom": -1.944, "structure_is_from": "the Materials Project"}, {"formula": "N2", "space_group": "P4_2/mnm", "share_of_atoms": 0.4, "formation_energy_eV_per_atom": -0.047, "structure_is_from": "the Materials Project"}], "energy_above_that_mixture_meV_per_atom": 24}, "notes_on_the_results": {"notes": ["DFT reaches this structure both by itself and after a learned potential has taken the relaxation's first steps. No distortion of lower symmetry was looked for, except any that an order of spins or orbitals brings, so the crystal may be unstable against one.", "The crystal's relaxation moved far from the starting structure.", "Through its 6 I, Sr shares edges with 6 Sr. That count leaves out N.", "The strongest bonds, judged by their lengths, form layers and separate N₂ groups, and the shortest contact between those is N–N at 3.82 Å. That joins two of one kind of part, and not parts of different kinds.", "Another structure of this formula, one from Alexandria in space group C2/m too, lies 1 meV per atom above the crystal, which counts as a tie, and its volume is about 2% larger.", "No moments survive from a start with parallel spins.", "The band gap is indirect, from Γ to the zone-boundary point k = (0.5, 0.5, 0). The least direct gap lies at a point near k = (0.38, 0.39, 0.17). Here k is in the reciprocal axes of the conventional cell."]}, "run_times": {"relaxation_and_ground_state": ["The learned potential PET-MAD, first guess at the structure, which DFT may not use (5 atoms): 13 s on 4 vCPUs (AMD EPYC).", "Our DFT code, r²SCAN+rVV10 single point, 3 runs (5 atoms): from 6 s (30 k-points) to 17 s (50 k-points, spin-polarised) on 4 vCPUs (Intel Xeon), summing to 32 s.", "Our DFT code, r²SCAN+rVV10 relaxation, 7 runs (5 atoms): from 7 s (50 k-points, 2 steps) to 49 s (50 k-points, 16 steps) on 4 vCPUs (Intel Xeon), summing to 2.5 min.", "Our DFT code, r²SCAN+rVV10 relaxation (5 atoms, 192 k-points, 2 steps): 11 s on 16 vCPUs (Intel Xeon).", "Our DFT code, r²SCAN+rVV10 single point with band energies, 2 runs (5 atoms, 50 k-points): 13 s (bands at 37 k-points) and 21 s (bands at 103 k-points) on 4 vCPUs (Intel Xeon).", "Our DFT code, r²SCAN+rVV10+SOC single point with band energies (5 atoms, 30 k-points, bands at 12 k-points): 16 s on 4 vCPUs (Intel Xeon).", "Our DFT code, r²SCAN+rVV10+SOC single point with band energies (5 atoms, 30 k-points, with a search for the band edges over many further k-points): 34 s on 16 vCPUs (Intel Xeon).", "Together these used 29 vCPU-minutes."]}}